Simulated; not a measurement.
{"material": "amorphous SiO₂/largely crystalline HfO₂ with an oxide layer of 50% B and 50% Sr", "family": "dipole layers between amorphous silica and largely crystalline hafnia", "design": {"dopant": "B", "codopant": "Sr", "share": 50}, "added_cations_1e14_per_cm2": {"B": 3.63, "Sr": 3.63}, "method": "Learned potentials made this structure. NEP89 quenched the two films, and PET-MAD relaxed them, and then, with every mass set to 25 u, melted the middle of the stack at 5000 K, held it at 3200 K for 4.5 ps, cooled it to 1400 K in 9 ps and then to 100 K, and relaxed it. r²SCAN at 500 eV (PAW, Γ point, dipole correction) then relaxed it for up to 12 steps, towards 0.12 eV/Å. Atoms tagged 0 stayed where the potentials put them, and those tagged 2 moved as one body. The undoped stacks' and crystalline oxides' values were calculated beforehand in the DFT code, with the same PAW files. A threshold shift is the vacuum step of a blank, which is the same stack with a layer of HfO₂, less this stack's.", "check_against_measurements": "This method missed its check: for six elements, differences between mean shifts were 0.32 V off, where 0.25 was allowed and predicting no change gives 0.44. That supports a large change's direction, and not its size. The other quantities are unchecked. No measured shift was compared for B. Measured with Sr alone, in other stacks: the most negative of five caps of unknown dose (Kirsch et al., Applied Physics Letters, 2008), whose shifts were 0.25 to 0.6 V in size (Sivasubramani et al., VLSI Symposium 2007).", "limits": "There is no silicon channel, gate metal or fixed charge, and the layer was put at the interface by hand. The potentials have no explicit long-range electrostatics. PET-MAD's energies favour large dipoles more than r²SCAN's do, so it probably exaggerates differences between layers. The slab's free faces can set its gap. The melt's height is fixed by an assumed volume for each oxide, which the added thickness mostly repeats.", "note": "This is one small glass. Its step scatters from glass to glass by 0.6 to 1.2 V, depending on the layer, so only the mean of many is a prediction. A state's shares are as the DFT code divides it among the atoms, and another division would give other shares.", "zero_of_the_shifts": "The blank only adds HfO₂ to HfO₂, which should shift nothing, yet its vacuum step lies 0.26 ± 0.05 V from that of the stack with no layer, for an unknown cause. So the zero of these shifts is unsure by about that much, and those from the blank were mostly more negative than the measured ones.", "threshold_shift_of_all_cells_V": {"mean": -0.779, "standard_error": 0.09, "cells": 127, "mean_from_the_stack_with_no_layer": -0.516}, "r2SCAN": {"vacuum_step_hafnia_less_silica_eV": -0.289, "slab_gap_eV": 3.885, "highest_filled_state_shares": {"Si": 0.0, "O": 0.95, "Hf": 0.05, "B": 0.0, "Sr": 0.0}, "lowest_empty_state_shares": {"Si": 0.01, "O": 0.44, "Hf": 0.49, "B": 0.03, "Sr": 0.04}, "threshold_shift_V": -0.672, "largest_force_left_eV_per_angstrom": 0.352, "dopants": {"B": {"effective_coordination_number": 3.18, "oxygen_bond_angstrom": 1.396, "share_of_its_oxygens_on_Si": 0.23, "share_of_its_oxygens_on_Hf": 0.77}, "Sr": {"effective_coordination_number": 5.35, "oxygen_bond_angstrom": 2.568, "share_of_its_oxygens_on_Si": 0.35, "share_of_its_oxygens_on_Hf": 0.83}}, "Si_O_Si_bridges": 43, "oxygens_on_one_Si": 10, "O_O_bonds": 0}, "structure_from_the_learned_potentials": {"cell_angstrom": [10.5, 10.5, 29.0], "elements": "Si O Si O O Si Si O Si O O O O Si O Si O O O O Si O Si O O Si Si Si O O O O Si O O Si O O O Si O O O Si O Si O O O O O O O Si Si O O O O O O O Si Si Si O Si O O Si O O Hf Hf Hf Hf Hf O O O Hf Hf O Hf Hf O O O O O O Hf O O O O O O Hf Hf O Hf O O O O O O Hf O O O Hf O Hf O Hf Hf O O O O O Hf O Hf O O O O O Hf Hf O Hf Hf O O O O O O O O B O O O B Sr B O O Sr Sr O O O Sr B O O", "tags": "111100101001000000000101111000010101001010100010101100110001111111110011222122222111221121121212111112121112121222121121221212121221122121112122111111111111111111", "positions_angstrom": [[7.899, 5.188, 8.878], [4.566, 4.714, 14.393], [0.733, 1.573, 11.197], [1.899, 8.747, 13.642], [0.617, 8.298, 5.83], [5.634, 7.336, 8.51], [5.3, 3.686, 13.431], [6.863, 6.361, 8.96], [0.147, 6.745, 9.241], [8.092, 10.269, 7.906], [0.619, 5.64, 5.965], [4.99, 8.056, 9.813], [3.835, 1.949, 5.339], [0.667, 4.243, 6.795], [4.625, 6.351, 7.684], [8.202, 0.136, 6.311], [4.425, 3.103, 7.581], [7.179, 9.641, 5.499], [0.771, 4.534, 8.394], [8.822, 2.155, 8.54], [4.677, 1.736, 8.419], [4.407, 3.217, 12.149], [8.435, 2.931, 7.173], [2.548, 8.984, 9.725], [8.214, 2.762, 12.248], [3.36, 2.713, 11.062], [3.399, 9.422, 13.456], [1.352, 7.004, 6.425], [7.817, 1.752, 6.188], [5.42, 7.312, 5.338], [9.778, 3.491, 6.473], [10.48, 8.241, 9.879], [3.579, 0.453, 5.982], [8.065, 7.576, 14.06], [2.006, 3.444, 6.363], [3.65, 8.307, 10.738], [9.753, 10.49, 5.831], [1.272, 7.04, 8.059], [3.224, 7.007, 11.491], [5.799, 8.831, 5.904], [3.846, 9.523, 11.913], [2.869, 7.014, 5.877], [0.278, 2.992, 10.514], [7.788, 0.97, 8.954], [6.238, 1.427, 8.743], [0.658, 9.84, 6.327], [7.86, 4.412, 10.303], [2.009, 0.063, 5.772], [0.648, 5.759, 10.47], [0.725, 9.852, 7.936], [8.111, 0.692, 10.531], [7.908, 0.199, 13.108], [3.978, 0.544, 7.56], [3.627, 3.347, 6.185], [9.185, 6.433, 13.719], [0.741, 0.319, 10.223], [5.976, 8.555, 7.497], [4.214, 4.76, 5.586], [7.401, 4.099, 7.696], [7.921, 4.873, 17.19], [9.28, 6.048, 8.65], [3.978, 1.832, 9.878], [7.899, 4.313, 11.916], [1.098, 4.286, 9.958], [8.538, 1.198, 12.024], [2.2, 1.851, 11.839], [1.035, 9.433, 9.45], [6.549, 4.553, 12.788], [4.566, 9.791, 5.421], [4.319, 6.324, 6.081], [10.163, 1.173, 12.344], [2.633, 4.016, 10.394], [6.82, 4.394, 22.13], [9.408, 2.641, 23.229], [4.157, 9.643, 23.222], [9.759, 4.324, 16.549], [9.41, 9.64, 23.226], [8.261, 0.894, 23.654], [5.411, 6.142, 21.646], [2.69, 6.143, 21.841], [1.574, 4.394, 22.133], [0.355, 5.979, 19.54], [3.425, 2.21, 16.494], [8.271, 0.858, 17.832], [9.407, 6.14, 23.228], [5.451, 4.396, 23.605], [10.237, 9.342, 14.418], [6.405, 4.597, 20.01], [0.201, 7.896, 23.595], [4.197, 7.744, 19.215], [3.379, 4.994, 18.407], [1.574, 7.894, 22.125], [9.337, 2.602, 17.649], [8.26, 4.394, 23.657], [5.095, 7.988, 16.407], [0.2, 4.389, 23.603], [9.297, 7.077, 18.567], [9.363, 9.411, 18.192], [0.443, 9.828, 19.46], [8.152, 9.559, 14.656], [7.7, 8.16, 17.113], [6.823, 7.889, 22.127], [9.35, 4.562, 19.593], [2.687, 2.646, 21.845], [1.605, 0.933, 20.016], [3.451, 0.247, 14.404], [5.896, 6.226, 18.039], [0.162, 2.636, 21.647], [0.036, 2.773, 19.49], [7.941, 6.14, 21.835], [4.546, 10.388, 17.467], [5.408, 2.652, 21.646], [6.824, 0.894, 22.127], [2.687, 9.644, 21.834], [5.885, 8.436, 18.385], [5.45, 0.895, 23.594], [4.933, 1.16, 15.63], [2.936, 1.184, 18.363], [8.261, 7.886, 23.654], [1.174, 7.887, 19.806], [7.936, 2.645, 21.84], [3.01, 7.897, 23.652], [4.717, 1.521, 19.13], [4.158, 2.645, 23.231], [6.945, 7.602, 19.88], [1.571, 0.893, 22.127], [1.534, 2.654, 18.136], [3.01, 0.892, 23.653], [9.218, 5.424, 14.964], [0.159, 9.645, 21.641], [5.451, 7.894, 23.598], [4.7, 5.807, 19.586], [2.408, 4.218, 16.784], [3.01, 4.397, 23.662], [4.159, 6.144, 23.231], [7.674, 5.689, 18.973], [5.41, 9.639, 21.638], [8.79, 0.383, 15.997], [6.606, 10.391, 18.833], [1.362, 4.365, 20.097], [0.166, 6.139, 21.648], [0.813, 3.423, 15.603], [0.201, 0.889, 23.601], [7.933, 9.641, 21.845], [8.785, 8.196, 17.934], [0.658, 5.296, 17.6], [6.326, 1.523, 17.198], [1.658, 10.105, 17.8], [0.563, 8.449, 13.834], [2.703, 7.735, 17.286], [5.539, 0.768, 18.265], [6.053, 9.774, 15.122], [4.352, 8.312, 14.231], [6.428, 5.923, 15.627], [2.64, 5.941, 13.407], [8.905, 5.497, 12.413], [5.724, 2.37, 14.293], [0.161, 7.162, 13.496], [0.919, 0.993, 15.379], [5.17, 8.704, 15.277], [2.544, 5.877, 15.818], [9.542, 0.945, 19.528]]}, "structure_after_r2SCAN": {"cell_angstrom": [10.5, 10.5, 29.0], "elements": "Si O Si O O Si Si O Si O O O O Si O Si O O O O Si O Si O O Si Si Si O O O O Si O O Si O O O Si O O O Si O Si O O O O O O O Si Si O O O O O O O Si Si Si O Si O O Si O O Hf Hf Hf Hf Hf O O O Hf Hf O Hf Hf O O O O O O Hf O O O O O O Hf Hf O Hf O O O O O O Hf O O O Hf O Hf O Hf Hf O O O O O Hf O Hf O O O O O Hf Hf O Hf Hf O O O O O O O O B O O O B Sr B O O Sr Sr O O O Sr B O O", "tags": "111100101001000000000101111000010101001010100010101100110001111111110011222122222111221121121212111112121112121222121121221212121221122121112122111111111111111111", "positions_angstrom": [[7.849, 5.147, 8.915], [4.459, 4.359, 14.547], [0.705, 1.553, 11.194], [1.923, 8.617, 13.394], [0.617, 8.298, 5.83], [5.634, 7.336, 8.51], [5.257, 3.525, 13.438], [6.863, 6.361, 8.96], [0.153, 6.717, 9.259], [8.092, 10.269, 7.906], [0.619, 5.64, 5.965], [5.024, 8.078, 9.79], [3.835, 1.949, 5.339], [0.667, 4.243, 6.795], [4.625, 6.351, 7.684], [8.202, 0.136, 6.311], [4.425, 3.103, 7.581], [7.179, 9.641, 5.499], [0.771, 4.534, 8.394], [8.822, 2.155, 8.54], [4.677, 1.736, 8.419], [4.328, 3.271, 12.128], [8.435, 2.931, 7.173], [2.554, 8.973, 9.646], [8.111, 2.678, 12.232], [3.329, 2.676, 11.045], [3.427, 9.257, 13.31], [1.352, 7.004, 6.425], [7.817, 1.752, 6.188], [5.42, 7.312, 5.338], [9.778, 3.491, 6.473], [10.487, 8.218, 9.881], [3.579, 0.453, 5.982], [8.107, 7.418, 13.85], [2.006, 3.444, 6.363], [3.659, 8.299, 10.653], [9.753, 10.49, 5.831], [1.272, 7.04, 8.059], [3.234, 6.972, 11.357], [5.799, 8.831, 5.904], [3.879, 9.502, 11.786], [2.869, 7.014, 5.877], [0.26, 2.969, 10.492], [7.788, 0.97, 8.954], [6.238, 1.427, 8.743], [0.658, 9.84, 6.327], [7.603, 4.283, 10.268], [2.009, 0.063, 5.772], [0.691, 5.736, 10.481], [0.725, 9.852, 7.936], [8.123, 0.652, 10.508], [7.945, 0.043, 13.052], [3.978, 0.544, 7.56], [3.627, 3.347, 6.185], [9.229, 6.319, 13.453], [0.736, 0.291, 10.232], [5.976, 8.555, 7.497], [4.214, 4.76, 5.586], [7.401, 4.099, 7.696], [8.177, 4.788, 16.907], [9.268, 5.97, 8.766], [3.975, 1.811, 9.874], [7.769, 4.212, 11.874], [1.086, 4.258, 9.945], [8.504, 1.119, 12.028], [2.177, 1.824, 11.829], [1.031, 9.415, 9.442], [6.478, 4.501, 12.862], [4.566, 9.791, 5.421], [4.319, 6.324, 6.081], [10.136, 1.182, 12.338], [2.614, 3.984, 10.382], [7.024, 4.324, 21.762], [9.611, 2.571, 22.86], [4.361, 9.573, 22.853], [10.024, 4.236, 16.219], [9.614, 9.57, 22.858], [8.464, 0.824, 23.286], [5.615, 6.072, 21.277], [2.893, 6.073, 21.473], [1.777, 4.324, 21.764], [0.573, 5.914, 19.167], [3.62, 2.014, 16.179], [8.468, 0.819, 17.566], [9.61, 6.069, 22.86], [5.655, 4.326, 23.237], [10.307, 9.121, 14.299], [6.609, 4.503, 19.644], [0.405, 7.826, 23.226], [4.401, 7.627, 18.912], [3.673, 4.948, 17.884], [1.778, 7.824, 21.757], [9.612, 2.523, 17.301], [8.463, 4.324, 23.288], [5.239, 7.811, 16.148], [0.404, 4.319, 23.234], [9.489, 7.014, 18.123], [9.526, 9.363, 17.909], [0.629, 9.769, 19.12], [8.25, 9.353, 14.597], [7.933, 8.204, 16.654], [7.026, 7.819, 21.758], [9.584, 4.494, 19.278], [2.89, 2.576, 21.477], [1.787, 0.896, 19.652], [3.493, 0.04, 14.293], [6.17, 6.197, 17.743], [0.366, 2.566, 21.278], [0.308, 2.716, 19.123], [8.145, 6.07, 21.466], [4.776, 10.216, 17.246], [5.612, 2.582, 21.277], [7.028, 0.824, 21.759], [2.89, 9.574, 21.465], [6.039, 8.385, 18.094], [5.654, 0.825, 23.225], [5.094, 0.93, 15.388], [3.134, 1.119, 18.042], [8.464, 7.816, 23.286], [1.365, 7.827, 19.431], [8.14, 2.575, 21.472], [3.214, 7.827, 23.284], [4.918, 1.469, 18.801], [4.361, 2.575, 22.863], [7.206, 7.581, 19.528], [1.775, 0.823, 21.759], [1.796, 2.627, 17.752], [3.214, 0.822, 23.284], [9.374, 5.263, 14.635], [0.363, 9.575, 21.273], [5.655, 7.824, 23.23], [4.914, 5.683, 19.204], [2.725, 4.158, 16.263], [3.214, 4.327, 23.294], [4.363, 6.074, 22.862], [7.922, 5.616, 18.683], [5.613, 9.569, 21.27], [8.96, 0.319, 15.748], [6.82, 10.345, 18.58], [1.621, 4.33, 19.72], [0.37, 6.069, 21.28], [1.065, 3.358, 15.202], [0.404, 0.819, 23.232], [8.137, 9.571, 21.476], [8.984, 8.158, 17.547], [0.891, 5.202, 17.265], [6.505, 1.411, 16.883], [1.837, 10.04, 17.459], [0.609, 8.288, 13.618], [2.842, 7.634, 16.961], [5.754, 0.684, 17.994], [6.118, 9.581, 14.832], [4.391, 8.118, 14.008], [6.606, 5.761, 15.409], [2.516, 5.697, 13.071], [8.828, 5.402, 12.169], [5.81, 2.148, 14.018], [0.188, 7.043, 13.164], [1.027, 0.888, 15.191], [5.256, 8.508, 15.008], [2.526, 5.893, 15.406], [9.754, 0.906, 19.213]]}, "run_times": ["melt and quench of 2 cells with the learned potential PET-MAD, 64 runs (162 atoms): 2,868 to 6,389 s each on 4 vCPUs (AMD EPYC).", "r²SCAN relaxation, 128 runs (162 atoms): 114 to 1,656 s each on 16 vCPUs (AMD EPYC, Intel Xeon).", "HSE06 single point, 4 runs (162 atoms): 556 to 766 s each on 16 vCPUs (AMD EPYC, Intel Xeon)."]}